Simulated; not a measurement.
{"formula": "SrFeAl9", "space_group": "P6_3/mmc", "property": "orbital make-up of the electronic states", "method": {"name": "r²SCAN, with Löwdin's projections of the states", "program": "our DFT code", "known_error": "In our tests on 61 crystals, our DFT code and VASP agreed within 0.05 eV on a centre and 1 point on a share nine times in ten, but another choice of orbitals often changes a share by 10 to 60% of itself, and typically moves a centre by 0.1 eV, or by 0.3 for an early metal's d and 0.7 for a metal's p."}, "notes": ["Our DFT code projects the states on free atoms' orbitals, made orthogonal by Löwdin's method, and our own script averages over energy, so counts and shares are approximate.", "A shell's centre is the mean energy of the middle 80% of its filled states, over all its element's atoms, and its marks are the means around their 10% and 90% points. Its count includes its share of the bonds, so a formally empty shell has one too.", "Energies are from the Fermi level, and states are counted down to −12 eV, or −17 for Al 3p. A shell may have gaps between its marks, so its centre is a mean and needn't be a level. Weight in a distant band can pull a mark far out, and the centre too.", "Densities of states are of both spins, and are converged to about 5%, except beside narrow peaks and in dips. Those at the Fermi level are averaged over about 0.1 eV, so beside a steep edge they take in its tail.", "The rest of the states lies in shells that aren't named, such as most elements' outer s, or in no orbital, as between the atoms. Most metals' empty p shells aren't projected on, so their neighbours' counts and shares take in part of that weight.", "The empty d shell of Sr is projected on for the shares, and not for the counts.", "The d shell of Sr is wide enough to take in part of the neighbours' states, so its weight at the Fermi level can be too high.", "The remaining notes are on the crystal's structure and ground state.", "r²SCAN puts the magnetic metals Cr, Fe and Co too low in energy beside many of their compounds, so one that has been made can seem unstable, most of all where that element is among its competing phases."], "values": {"filled_shells": {"Fe 3d": {"electrons_per_atom": 7.3, "centre_eV": -1.57, "lower_mark_eV": -3.4, "upper_mark_eV": -0.5}, "Al 3p": {"electrons_per_atom": 2.2, "centre_eV": -3.57, "lower_mark_eV": -7.9, "upper_mark_eV": -0.7}}, "states_at_the_fermi_level_per_eV_per_atom": 0.27, "mean_states_per_eV_per_atom_in_ranges_from_the_fermi_level": {"−1.5 to 0 eV": 0.57, "−0.3 to 0 eV": 0.4, "0 to 0.3 eV": 0.28, "0 to 1.5 eV": 0.38}, "shares_at_the_fermi_level_percent": {"Al 3p": 64, "Fe 3d": 14, "Sr 4d": 5, "the rest": 17}, "states_at_the_fermi_level_per_eV_per_atom_of_its_element": {"Sr 4d": 0.14, "Fe 3d": 0.41, "Al 3p": 0.22}}, "structure": {"cell": {"a": 7.471, "c": 8.149}, "sites": [["Sr", "2b", 0, 0, 0.25], ["Fe", "2c", "1/3", "2/3", 0.25], ["Al", "6h", 0.5213, 0.0426, 0.25], ["Al", "12k", 0.2112, 0.4224, 0.02]], "relaxed_in": "r²SCAN", "starting_structure": "a guess, made by putting other elements into another crystal's structure, and relaxing or resizing it with learned potentials"}, "ground_state": {"method": "r²SCAN", "program": "our DFT code", "energy_above_hull_meV_per_atom": 10, "magnetic_order": "none"}, "notes_on_the_results": {"notes": ["Within 1.5 eV of the Fermi level the density of states, per eV and atom and averaged over about 0.1 eV, is highest (0.75) at −1.05 eV. Within 1.5 eV of the Fermi level it is lowest (0.25) at +0.10 eV."]}, "run_times": {"this_property": ["Our DFT code, r²SCAN single point with density of states, 2 runs (22 atoms, 180 k-points, 800-point k-mesh for the density of states): 20 to 22 s each on 16 vCPUs (AMD EPYC).", "Of these, the runs added for the analysis of the shells (methods run: r²SCAN) used 5.9 vCPU-minutes.", "Of these, the runs added for the analysis of the Fermi level (methods run: r²SCAN) used 5.3 vCPU-minutes.", "A calculation may also rest on runs that weren't added for it."]}}